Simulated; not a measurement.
{"formula": "MgNb2O6", "space_group": "Pbcn", "property": "surface energy and band edges", "of": {"face": "(0 1 0)", "termination": "6 O, with Mg at 0.29 Å beneath it as cut"}, "method": {"name": "r²SCAN on a slab, with HSE06 for the band edges that are marked so", "program": "dft", "known_error": "In our tests on ten faces, ionisation energies were on average 0.4 eV off in HSE06 and 0.8 in r²SCAN, and up to 1.1 and 1.7 too low (MgO), and seven faces' affinities 0.3 and 0.4 eV off on average, and up to 0.9 and 1.2; the surface energy is untested."}, "notes": ["Those differ slightly, which adds to the error of any difference between the runs, and can by itself fail a check.", "The cut breaks 11.2 Nb–O (2.08 to 2.31 Å) and 5.6 Mg–O (2.12 Å) bonds per nm², for the two new faces together.", "The slab is bare and stoichiometric. A learned potential (PET-OMat) chose its cut and starting positions, from which r²SCAN relaxed it, with its middle held. A reconstruction may have been missed.", "The remaining notes are on the crystal's structure and ground state.", "In a wide-gap oxide of Ti, V, Nb, Ta, Mo or W, the gap in r²SCAN is typically 0 to 15% below the measured edge of absorption, by our tests."], "values": {"surface_energy_J_per_m2": 1.06, "ionisation_energy_eV": 7.78, "electron_affinity_eV": 3.67, "ionisation_energy_hse06_eV": 8.54, "electron_affinity_hse06_eV": 3.34, "gap_at_face_eV": 4.11, "tensile_surface_stress_averaged_over_directions_N_per_m": 0.9, "outer_atoms_move_out_from_slab_middle_A": {"O": {"least": -0.01, "greatest": 0.11}}}, "structure": {"cell": {"a": 14.218, "b": 5.716, "c": 5.028}, "sites": [["Mg", "4c", 0, 0.1655, 0.25], ["Nb", "8d", 0.1597, 0.3161, 0.748], ["O", "8d", 0.0793, 0.1154, 0.5904], ["O", "8d", 0.0958, 0.3948, 0.0714], ["O", "8d", 0.2444, 0.375, 0.4202]], "relaxed_in": "r²SCAN", "starting_structure": "a measured one from the Crystallography Open Database", "slab": {"atoms": 108, "thickness_A": 17.1, "surface_cell": {"a": 5.03, "b": 14.22, "gamma": 90.0}}}, "ground_state": {"method": "r²SCAN", "program": "dft", "energy_above_hull_meV_per_atom": 0, "magnetic_order": "none"}, "run_times": {"this_property": ["The learned potential PET-OMat, first guess at the structure, which DFT may not use (36 atoms): 10 s on 4 vCPUs (AMD EPYC).", "The learned potential PET-OMat, screening and relaxations of candidate slabs, 4 runs: from 2.4 min (at most 128 atoms, 1 face) to 15 min (at most 128 atoms, 11 faces) on 16 vCPUs (AMD EPYC), summing to 25 min.", "r²SCAN relaxation in a fixed cell, 6 runs (cell with vacuum): from 14 s (36 atoms, 12 k-points, 7 steps) to 78 s (108 atoms, 8 k-points, 7 steps) on 16 vCPUs, summing to 4.7 min.", "r²SCAN single point, 8 runs (cell with vacuum): from 11 s (72 atoms, 3 k-points) to 41 s (108 atoms, 8 k-points) on 16 vCPUs (AMD EPYC), summing to 3.2 min.", "r²SCAN single point, 4 runs (36 atoms): from 18 s (9 k-points, cell with vacuum) to 27 s (32 k-points) on 4 vCPUs (AMD EPYC), summing to 95 s.", "r²SCAN single point with band energies, 3 runs (cell with vacuum): from 70 s (72 atoms, 16 k-points, bands at 38 k-points) to 95 s (108 atoms, 8 k-points, bands at 18 k-points) on 16 vCPUs (AMD EPYC), summing to 4.3 min.", "r²SCAN single point with band energies (36 atoms, 18 k-points, bands at 1 k-point): 10 s on 4 vCPUs (AMD EPYC).", "HSE06 single point (36 atoms, 18 k-points): 26 s on 16 vCPUs (AMD EPYC).", "HSE06 single point, 3 runs (cell with vacuum): from 3.4 min (36 atoms, 9 k-points) to 7.3 min (72 atoms, 3 k-points) on 16 vCPUs (AMD EPYC), summing to 17 min.", "Together these used 15 vCPU-hours.", "These runs were for 3 cuts of its faces together."]}}